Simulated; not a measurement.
{"title": "P in place of C, by its depth in H-covered 4H-SiC(11-20)", "sort": "surface segregation", "process": "epitaxy on 4H-SiC from the vapour, or its doping, pretreatment or contamination", "equation": "P (deep) + C (shallow) → P (shallow) + C (deep)", "surface": "H-covered 4H-SiC(11-20): the unreconstructed a-plane. Each dangling bond bears H.", "series": [{"series": "surface segregation, as its sublattice changes (dopant: P; crystal: 4H-SiC; face: (11-20); cover: H)", "what_changes": "its sublattice", "here": "C sites"}, {"series": "surface segregation, as the dopant changes (its sublattice: C sites; crystal: 4H-SiC; face: (11-20); cover: H)", "what_changes": "the dopant", "here": "P"}, {"series": "surface segregation, as the face changes (dopant: P; its sublattice: C sites; crystal: 4H-SiC; cover: H)", "what_changes": "the face", "here": "(11-20)"}], "method": {"slab": "The slab has 8 atomic layers, and was built at the bulk's r²SCAN+rVV10 lattice constants. Its lowest layer is held, as is the underside's ending of H. The top's reconstruction and cover were chosen, and weren't tested against others. The dopant was relaxed from the lattice's sites. No other form, such as an interstitial, was searched for. For this record DFT relaxed all but the 32 held atoms of the slab's 160 (Si₆₄PC₆₃H₃₂), in a periodic cell of 10.65 by 10.07 Å at 90° (1.07 nm²) that is 25 Å high. Any DFT that went into making the slab beforehand, as for its lattice constants, was done in our DFT code, another plane-wave PAW code.", "dft": "Plane-wave PAW DFT in VASP 6.6.1, with a cutoff of 500 eV, a 2×2 mesh of k-points shifted from Γ by 0.5 and 0.5 of a step, Gaussian smearing of 0.02 eV and a dipole correction. Each gas is one molecule in a box, at the same cutoff. The PAW datasets are VASP's C_GW_new, H_GW, P_h and Si, whose projectors are applied in real space on slabs. Structures were converged on r²SCAN+rVV10's own forces, to 0.03 eV/Å unless a doubt says otherwise, by our optimiser, in which a learned potential only chooses the next point. Each energy is then a single point from a fresh start, with its total moment held at a whole number. Where a closed shell on a slab had orbitals that polarise easily, or a narrow gap, a start with opposed moments was tried too, and a triplet if that won, if the gap was narrow or, in r²SCAN+rVV10, if one atom had filled and empty levels close together. A molecule with a small gap was tried at other total moments. Other methods began from r²SCAN+rVV10's moments, and on a slab kept an open shell's total. The lowest state is given, and that search can miss a lower one. The values in HSE06-D3(BJ), rev-vdW-DF2 and RPBE are such single points on r²SCAN+rVV10's structures, and not those methods' own minima or saddles. RPBE has no dispersion term, so can put a state that dispersion binds, as it does a large adsorbed molecule, far too high. Short launches in RPBE start each run, seed its spins, and print the charges of r²SCAN+rVV10's orbitals, which they then hold still. Their energies and forces, of which VASP can warn, aren't used.", "search": "Each slab was relaxed by DFT from the built lattice, with no search for rebuilt forms, so a lower form may exist."}, "known_errors": ["This sort of step missed our check against measurements. Against 6 measured segregation enthalpies on Si(001) and Ge(001), r²SCAN+rVV10 was off by 0.29 eV on average (53% of their mean size), and too low in 4. On the same structures the error was 0.30 eV (53%) in HSE06-D3(BJ), 0.26 eV (47%) in rev-vdW-DF2, 0.28 eV (51%) in RPBE. Of 9 differences over 0.3 eV between those cases, r²SCAN+rVV10 had the right sign in 8, and was off by 0.39 eV (72%) on average. The references are all one laboratory's, from growth that may not have reached equilibrium, and no compound was checked. These checks, and any counts of repeated searches, are from calculations in our DFT code, another code. On our DFT code's structures for 81 cases, VASP's barriers and energies differed from that code's by a mean 0.016 eV in r²SCAN+rVV10 (1.4% of their mean size), by 0.009 eV or less in HSE06-D3(BJ) and RPBE (under 1%), and by 0.031 eV in rev-vdW-DF2 (3%). In the 38 quickest of 64 cases that were repeated whole, r²SCAN+rVV10's values differed by a median 0.013 eV (1%). But three of those searches ended with another path or site, and had values up to fourfold, or 1.5 eV, apart.", "In our DFT code, a finer k-mesh moved barriers and reaction energies by under 0.01 eV on average (under 1%), and by 0.17 eV at most.", "Segregation energies can depend more on the k-mesh than that average, where the dopant gives a carrier. A dopant can also give its carrier to the surface's own states, and its energy then needn't have levelled off by the deep reference's layer. Those tests were in our DFT code.", "Energies are electronic ones, extrapolated to no smearing, with no zero-point, thermal or entropy terms and no spin–orbit coupling. They hold for this slab and coverage, and the slab's size wasn't varied for this case."], "values": [{"quantity": "segregation energy to the top atomic layer", "definition": "The neutral slab's energy with the P atom there, less that with it in the fifth atomic layer, so it's negative where the shallower site is favoured. There is one P atom to 107 Å² of the face, so neither state is the dilute bulk's. Where a layer has several such sites, the lowest counts. In a covered site the P atom starts bonded to that site's H.", "eV": {"r²SCAN+rVV10": -1.09, "HSE06-D3(BJ)": -0.9, "rev-vdW-DF2": -1.09, "RPBE": -1.06}, "agreement": "The slab's 3 methods with dispersion agree on the sign, and span 0.19 eV, or 17% of r²SCAN+rVV10's value. RPBE, without dispersion, has the same sign as r²SCAN+rVV10."}, {"quantity": "segregation energy to the second atomic layer", "definition": "As for the value before, at this site.", "eV": {"r²SCAN+rVV10": -0.35, "HSE06-D3(BJ)": -0.23, "rev-vdW-DF2": -0.36, "RPBE": -0.37}, "agreement": "The slab's 3 methods with dispersion agree on the sign, and span 0.13 eV, or 37% of r²SCAN+rVV10's value. RPBE, without dispersion, has the same sign as r²SCAN+rVV10."}, {"quantity": "segregation energy to the third atomic layer", "definition": "As for the value before, at this site.", "eV": {"r²SCAN+rVV10": -0.06, "HSE06-D3(BJ)": -0.05, "rev-vdW-DF2": -0.04, "RPBE": -0.03}, "agreement": "The slab's 3 methods with dispersion agree on the sign, and span 0.02 eV."}, {"quantity": "segregation energy to the fourth atomic layer", "definition": "As for the value before, at this site.", "eV": {"r²SCAN+rVV10": -0.03, "HSE06-D3(BJ)": -0.03, "rev-vdW-DF2": -0.02, "RPBE": -0.02}, "agreement": "The slab's 3 methods with dispersion agree on the sign, and span 0.01 eV."}, {"quantity": "segregation energy to the top atomic layer, with that site's H gone to the gas as ½ H₂", "definition": "The energy of the slab with a bare P atom in its top layer and of half a H₂ molecule, less that of the wholly covered slab with the P atom in the fifth atomic layer.", "eV": {"r²SCAN+rVV10": -2.62, "HSE06-D3(BJ)": -2.49, "rev-vdW-DF2": -2.58, "RPBE": -2.6}, "agreement": "The slab's 3 methods with dispersion agree on the sign, and span 0.13 eV, or 5% of r²SCAN+rVV10's value. RPBE, without dispersion, has the same sign as r²SCAN+rVV10."}], "notes": ["HSE06-D3(BJ)'s exact exchange is on VASP's coarser grid (PRECFOCK = Fast). "], "states": {"about": "All of these are r²SCAN+rVV10's, unless a key names another method. An atom's number is its place in the cell, and a bonded neighbour is any atom within about 1.3 times the sum of the covalent radii, which at a saddle can be a mere contact. An atom's moment is that within its Voronoi cell. A slab's gap and edges are those of the whole thin slab at its k-points, surface states and underside included, so they aren't the material's own. Those points omit Γ, so they can overstate even the slab's gap, and serve only to compare states. Where a molecule has no bound empty level, its LUMO is a state of its box. The dipole is the whole cell's, and is positive where its positive end is on top. Bader's charges are from VASP's smooth valence density, in basins that critic2 found, and in tests lay up to 0.23 e from those of our DFT code (about 6% of Si's, and 10% of H's). ", "each": [{"state": "P in the top atomic layer", "formula": "Si₆₄PC₆₃H₃₂", "forms_relaxed_by_dft": 2, "bonded_neighbours_Å": {"P11": "H153 1.52, Si9 2.21, Si14 2.22, Si29 2.38"}, "bader_charges_e": {"P11": -1.05}, "moments_muB": {"cell": 1.0, "Si29": 0.28, "H153": 0.26, "P11": 0.2}, "gap_eV": {"r²SCAN+rVV10": 1.15, "HSE06-D3(BJ)": 1.55}, "band_edges_from_the_vacuum_eV": {"r²SCAN+rVV10": {"highest_filled": -3.81, "lowest_empty": -2.65}, "HSE06-D3(BJ)": {"highest_filled": -4.01, "lowest_empty": -2.47}}, "dipole_e_Å": -0.11, "positions_Å": "Si9 4.42 4.85 18.04; P11 4.27 6.99 18.57; Si14 6.34 7.60 18.04; Si29 3.52 7.58 16.38; H153 4.41 6.81 20.07"}, {"state": "P in the second atomic layer", "formula": "Si₆₄PC₆₃H₃₂", "forms_relaxed_by_dft": 2, "bonded_neighbours_Å": {"P27": "Si29 2.16, Si25 2.17, Si45 2.18, Si13 2.38"}, "bader_charges_e": {"P27": -1.88}, "moments_muB": {"cell": 1.0, "Si13": 0.4, "H155": 0.13, "P27": 0.12}, "gap_eV": {"r²SCAN+rVV10": 1.11, "HSE06-D3(BJ)": 1.47}, "band_edges_from_the_vacuum_eV": {"r²SCAN+rVV10": {"highest_filled": -3.53, "lowest_empty": -2.41}, "HSE06-D3(BJ)": {"highest_filled": -3.7, "lowest_empty": -2.23}}, "dipole_e_Å": -0.21, "positions_Å": "Si13 0.57 7.77 18.69; Si25 1.77 4.86 16.46; P27 1.65 7.01 16.71; Si29 3.71 7.62 16.46; Si45 0.83 7.60 14.79"}, {"state": "P in the third atomic layer", "formula": "Si₆₄PC₆₃H₃₂", "forms_relaxed_by_dft": 2, "bonded_neighbours_Å": {"P43": "Si61 2.16, Si41 2.16, Si29 2.16, Si46 2.21"}, "bader_charges_e": {"P43": -2.0}, "moments_muB": {"cell": 1.0, "Si46": 0.18}, "gap_eV": {"r²SCAN+rVV10": 0.58, "HSE06-D3(BJ)": 0.75}, "band_edges_from_the_vacuum_eV": {"r²SCAN+rVV10": {"highest_filled": -2.64, "lowest_empty": -2.06}, "HSE06-D3(BJ)": {"highest_filled": -2.62, "lowest_empty": -1.87}}, "dipole_e_Å": 0.03, "positions_Å": "Si29 3.44 7.64 16.70; Si41 4.45 4.81 14.91; P43 4.50 6.96 14.94; Si46 6.59 7.68 14.91; Si61 3.45 7.63 13.18"}, {"state": "P in the fourth atomic layer", "formula": "Si₆₄PC₆₃H₃₂", "forms_relaxed_by_dft": 2, "bonded_neighbours_Å": {"P59": "Si45 2.15, Si77 2.15, Si57 2.16, Si61 2.21"}, "bader_charges_e": {"P59": -2.01}, "moments_muB": {"cell": 1.0, "Si61": 0.18}, "gap_eV": {"r²SCAN+rVV10": 0.57, "HSE06-D3(BJ)": 0.73}, "band_edges_from_the_vacuum_eV": {"r²SCAN+rVV10": {"highest_filled": -2.65, "lowest_empty": -2.08}, "HSE06-D3(BJ)": {"highest_filled": -2.62, "lowest_empty": -1.89}}, "dipole_e_Å": 0.01, "positions_Å": "Si45 0.78 7.63 15.13; Si57 1.78 4.80 13.37; P59 1.85 6.96 13.38; Si61 3.93 7.69 13.37; Si77 0.78 7.63 11.64"}, {"state": "P in the fifth atomic layer", "formula": "Si₆₄PC₆₃H₃₂", "forms_relaxed_by_dft": 2, "bonded_neighbours_Å": {"P75": "Si93 2.15, Si61 2.15, Si73 2.16, Si78 2.21"}, "bader_charges_e": {"P75": -2.01}, "moments_muB": {"cell": 1.0, "Si78": 0.18}, "gap_eV": {"r²SCAN+rVV10": 0.57, "HSE06-D3(BJ)": 0.74}, "band_edges_from_the_vacuum_eV": {"r²SCAN+rVV10": {"highest_filled": -2.66, "lowest_empty": -2.09}, "HSE06-D3(BJ)": {"highest_filled": -2.64, "lowest_empty": -1.9}}, "dipole_e_Å": 0.0, "positions_Å": "Si61 3.44 7.63 13.59; Si73 4.45 4.80 11.84; P75 4.51 6.96 11.85; Si78 6.59 7.69 11.84; Si93 3.44 7.63 10.11"}, {"state": "P in the top atomic layer, without that site's H", "formula": "Si₆₄PC₆₃H₃₁", "forms_relaxed_by_dft": 1, "bonded_neighbours_Å": {"P8": "Si6 2.19, Si9 2.20, Si26 2.26"}, "bader_charges_e": {"P8": -1.69}, "gap_eV": {"r²SCAN+rVV10": 3.5, "HSE06-D3(BJ)": 4.08}, "band_edges_from_the_vacuum_eV": {"r²SCAN+rVV10": {"highest_filled": -5.6, "lowest_empty": -2.1}, "HSE06-D3(BJ)": {"highest_filled": -5.96, "lowest_empty": -1.88}}, "dipole_e_Å": -0.1, "positions_Å": "Si6 6.21 2.35 18.01; P8 6.34 4.48 18.47; Si9 4.28 5.12 18.02; Si26 7.14 5.05 16.43"}, {"state": "H₂ in the gas", "formula": "H₂", "bonded_neighbours_Å": {"H1": "H2 0.74"}, "bader_charges_e": {"H1": 0.0}, "homo_lumo_gap_eV": {"r²SCAN+rVV10": 10.86, "HSE06-D3(BJ)": 11.46}}]}, "run_times": ["r²SCAN+rVV10 relaxation in VASP, with the learned potential PET-MAD choosing the steps, 11 runs (159 to 160 atoms): 690 to 5,282 s each on 32 vCPUs (AMD EPYC, Intel Xeon).", "r²SCAN+rVV10 single point in VASP, after a rough start in RPBE, 11 runs (159 to 160 atoms): 379 to 1,600 s each on 32 vCPUs (AMD EPYC, Intel Xeon).", "r²SCAN+rVV10 relaxation of a molecule in VASP, with the learned potential PET-MAD choosing the steps (2 atoms): 67 s on 8 vCPUs (AMD EPYC).", "r²SCAN+rVV10 single point of a molecule in VASP, after a rough start in RPBE (2 atoms): 107 s on 8 vCPUs (Intel Xeon).", "rev-vdW-DF2 single point in VASP, after a rough start in RPBE, 5 runs (160 atoms): 285 to 516 s each on 32 vCPUs (AMD EPYC, Intel Xeon).", "RPBE single point in VASP, after a rough start in RPBE, 5 runs (160 atoms): 235 to 374 s each on 32 vCPUs (AMD EPYC, Intel Xeon).", "HSE06-D3(BJ) single point in VASP, after a rough start in RPBE, 6 runs (159 to 160 atoms): 2,885 to 6,128 s each on 32 vCPUs (AMD EPYC, Intel Xeon).", "rev-vdW-DF2 single point in VASP, after a rough start in RPBE (159 atoms): 318 s on 16 vCPUs (AMD EPYC).", "RPBE single point in VASP, after a rough start in RPBE (159 atoms): 258 s on 16 vCPUs (AMD EPYC).", "rev-vdW-DF2 single point of a molecule in VASP, after a rough start in RPBE (2 atoms): 34 s on 8 vCPUs (AMD EPYC).", "RPBE single point of a molecule in VASP, after a rough start in RPBE (2 atoms): 19 s on 8 vCPUs (AMD EPYC).", "HSE06-D3(BJ) single point of a molecule in VASP, after a rough start in RPBE (2 atoms): 26 s on 8 vCPUs (AMD EPYC)."]}